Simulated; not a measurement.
{"formula": "K2C2O4·H2O", "space_group": "C2/c", "property": "band gap", "method": {"name": "HSE06, without phonons or spin–orbit coupling, but for the values that name the coupling", "program": "dft"}, "notes": ["Coordinates of k are in the reciprocal axes of the conventional cell."], "structure": {"cell": {"a": 8.907, "b": 6.318, "c": 10.511, "beta": 109.75}, "sites": [["K", "8f", 0.1365, 0.1603, 0.1346], ["H", "8f", 0.0354, 0.4168, 0.691], ["C", "8f", 0.2302, 0.3244, 0.5523], ["O", "4e", 0, 0.4891, 0.25], ["O", "8f", 0.1167, 0.2665, 0.5904], ["O", "8f", 0.1857, 0.0139, 0.4084]], "relaxed_in": "r²SCAN", "starting_structure": "a calculated one from the Materials Project"}, "values": {"band_gap_eV": 5.33, "gap_type": "indirect", "valence_top_at": "Γ", "conduction_bottom_at": "zone-boundary point k = (0.5, 0.5, −0.5)", "least_direct_gap_eV": 5.37, "least_direct_gap_at": "Γ", "band_gap_with_spin_orbit_eV": 5.33}, "ground_state": {"method": "r²SCAN", "program": "dft", "energy_above_hull_meV_per_atom": 46, "band_gap_eV": 3.97, "magnetic_order": "none"}, "notes_on_the_results": {"notes": ["Spin–orbit coupling doesn't change the gap in r²SCAN on this structure, and so is taken not to change HSE06's."], "on_the_method": {"known_error": "In our tests on crystals other than halides to which it gave 4 to 6 eV, HSE06 missed 14 measured band gaps by 0.4 eV on average, nearly always too narrow, and 28 edges of absorption by as much, either way."}}, "run_times": {"this_property": ["HSE06 single point with band energies (22 atoms, 30 k-points, bands at 5 k-points): 19 s on 16 vCPUs (AMD EPYC).", "r²SCAN+SOC single point with band energies (22 atoms, 36 k-points, with a search for the band edges over many further k-points): 28 s on 16 vCPUs (AMD EPYC).", "Together these used 13 vCPU-minutes.", "Of these, the runs added for a study of the band edges with spin–orbit coupling (methods run: r²SCAN+SOC) used 7.5 vCPU-minutes.", "A calculation may also rest on runs that weren't added for it."]}}